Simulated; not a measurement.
{"film": "amorphous In₂O₃", "defect": "an added O₂ molecule", "method": "Plane-wave PAW DFT in our DFT code, at the one k-point (¼, ¼, ¼) and at the film's own fixed lattice. r²SCAN found the structures, with the middle of a smooth cutoff at 330 eV in the searches and then at 540 eV. HSE06, DD-PBE0 and HISS are single points at those structures, at 510 eV. DD-PBE0 has 1/ε∞ = 0.243 of exact exchange, by the film's calculated ε∞, and HISS is a double range-separated hybrid. An even number of electrons was relaxed without spin, and then tested for a lower magnetic state in r²SCAN, but not in the hybrids. \"HSE06, relaxed\" is no single point, but has each structure converged again in HSE06. At each charge DFT relaxed starting structures about the site. Where a first round of those gave a form of the wanted sort, with an even number of electrons, a learned potential proposed more. The lowest form of that sort was taken, which needn't be the lowest in the cell. Where hops were searched, it then settled, step by step, into any lower minimum that it reaches with its charge kept, either over less than 0.2 eV or, if that minimum is no hop away, by a way no higher than its lowest hop. The film wasn't annealed about it. The two added O stay bonded: as a molecule at 0, a superoxide at −1 and a peroxide at −2. Unlike other even forms, the molecule was relaxed with spin, as a triplet, and has to keep at least 1.4 of its spin of 2 on its own atoms. Two separate added O may lie lower, and so may the charge −4, as two oxide ions. The first starts lay within about 3.5 Å of the chosen O, and were followed wherever they relaxed to. No dispersion correction was added, which would lower a molecule's energy in the film. Its turning and rattling are treated as harmonic vibrations, which is crude in a wide void. A formation energy has the Fermi level at the same method's conduction edge, counts O from ½O₂ at rest, and has Kumagai and Oba's correction for a charge's images. A level (q/q′) is the Fermi level at which those charges' lowest forms tie. Unless they say otherwise, levels are counted from the same method's conduction edge in the perfect cell, with its atoms at rest, so a positive one is in the band. The valence edge is that cell's highest filled level, and a level under it means that the holes would rather be in the band. Two charges' forms may lie at different places, and what is calculated from both then includes the energy of that move. A site that has no such form, as one that traps nothing, has no value. Two sites that lead to one form count once. Each quantity is over the sites that have it in all the methods shown, if there are at least four, and a method that lacks over a fifth of its sites isn't shown. Any groups are by the metals about the defect's anion, or for a level or a filling about the O that was taken out.", "film's_making": "The film is modelled by 7 cubic, periodic and stoichiometric cells of 180 atoms, with no surface and no hydrogen of their own. A learned potential cooled each from a melt, at 30 K/ps from 1,900 to 700 K, at no pressure. Most compositions were cooled more slowly, but those like this one then tend to crystallise. 5 more of this film's cells were dropped for beginning to crystallise. r²SCAN relaxed the cells to zero pressure, though a cube keeps a shear stress of about 1 GPa, and aged them: it put a vacancy (neutral, and +2) or a proton at each O, or a hydride beside each metal atom, relaxed, undid that and relaxed again, and kept any form that was over 0.04 eV lower with no O–O or metal–metal bond. A wider search can still find lower ones. A sputtered or ALD film isn't made so, and its structure may differ.", "known_errors": {"levels": "At 30 sites of ten such defects in three compositions, r²SCAN's search was repeated with up to twice the starts and other random shakes. Of their 55 forms, 51 kept their energy within 0.05 eV. The other four differed by 0.3 to 0.5 eV (20 to 35% of r²SCAN's mean gap), two each way, so a search can miss a lower form. In cells four times as large, relaxed again in r²SCAN at the lower cutoff and with no new search, 55 formation energies moved by 0.13 eV, and 39 levels by 0.12 (root mean squares; both about 9% of that gap). Those of charged added O, of two holes and of two trapped electrons moved by up to 0.5. At the same structures, 16 r²SCAN levels differed in VASP by 0.04 eV, and 47 formation energies by 0.08 (root mean squares; 3 and 6% of that gap). From each method's conduction edge, 27 two-electron levels of added O, and of N, F or Cl in an O's place, lay on average 0.60 eV higher in r²SCAN than in the RPA with G₀W₀'s edge, and 0.42 higher in HSE06 (20 and 14% of G₀W₀'s gap). DD-PBE0's and HISS's differed from the RPA's by 2 and 4% of it (root mean squares)."}, "lab_check": {"levels": "No energy or level of this defect in an amorphous film was compared with a measurement, so those and their trends with composition are unchecked. We found no sound measured energy of a peroxide of In, Ga or Zn. In crystals, the enthalpies of making Li₂O₂, SrO₂ and BaO₂ from their metals' oxides and O₂ were compared with measured ones, at 298 K and with r²SCAN's harmonic modes. HSE06's were too high by 0.29 eV for each added O (a root mean square; 49% of their size), which misses our bar of 0.2 eV, DD-PBE0's by 49%, HISS's by 41% and r²SCAN's by 27%. HSE06's changes between metals were off by 17% of the measured changes, within our bar of 50%. HSE06's gap of amorphous InGaZnO₄ is 21% under measured ones, and DD-PBE0's and HISS's are 8 to 9% over."}, "density_g/cm³": 6.77, "sites": "7 in 7 cells, each an O that was chosen beside its cell's widest void", "of_which_had_their_hops_searched,_and_so_could_settle_lower": 7, "mean_gap_eV": {"r²SCAN": 1.04, "HSE06": 1.99, "DD-PBE0": 2.61, "HISS": 2.92, "HSE06, relaxed": 2.07}, "sites_with_a_form_from_r²SCAN's_search,_by_charge": {"0": 7, "−1": 7, "−2": 7}, "sites_with_both_even_charges,_by_the_stablest_at_the_conduction_edge": {"r²SCAN": {"−1": 3, "−2": 3, "0": 1}, "HSE06": {"−1": 3, "−2": 3, "0": 1}, "DD-PBE0": {"−2": 7}, "HISS": {"−2": 7}, "HSE06, relaxed": {"−2": 4, "−1": 1, "0": 1}}, "the level (0/−2) from the conduction edge, in eV": {"sites": 6, "mean": {"r²SCAN": -0.15, "HSE06": -0.25, "DD-PBE0": -0.53, "HISS": -0.71, "HSE06, relaxed": -0.29}, "standard_deviation": {"r²SCAN": 0.27, "HSE06": 0.28, "DD-PBE0": 0.28, "HISS": 0.31, "HSE06, relaxed": 0.28}, "least": {"r²SCAN": -0.52, "HSE06": -0.6, "DD-PBE0": -0.88, "HISS": -1.04, "HSE06, relaxed": -0.63}, "most": {"r²SCAN": 0.25, "HSE06": 0.18, "DD-PBE0": -0.1, "HISS": -0.24, "HSE06, relaxed": 0.15}}, "the level (0/−1) from the conduction edge, in eV": {"sites": 7, "mean": {"r²SCAN": -0.22, "HSE06": -0.36, "DD-PBE0": -0.64, "HISS": -0.86, "HSE06, relaxed": -0.39}, "standard_deviation": {"r²SCAN": 0.48, "HSE06": 0.48, "DD-PBE0": 0.48, "HISS": 0.48, "HSE06, relaxed": 0.47}, "least": {"r²SCAN": -1.05, "HSE06": -1.06, "DD-PBE0": -1.35, "HISS": -1.46, "HSE06, relaxed": -1.08}, "most": {"r²SCAN": 0.52, "HSE06": 0.44, "DD-PBE0": 0.15, "HISS": -0.08, "HSE06, relaxed": 0.4}}, "the level (−1/−2) from the conduction edge, in eV": {"sites": 6, "mean": {"r²SCAN": -0.06, "HSE06": -0.15, "DD-PBE0": -0.42, "HISS": -0.55, "HSE06, relaxed": -0.18}, "standard_deviation": {"r²SCAN": 0.19, "HSE06": 0.23, "DD-PBE0": 0.23, "HISS": 0.34, "HSE06, relaxed": 0.23}, "least": {"r²SCAN": -0.26, "HSE06": -0.53, "DD-PBE0": -0.8, "HISS": -1.09, "HSE06, relaxed": -0.54}, "most": {"r²SCAN": 0.25, "HSE06": 0.12, "DD-PBE0": -0.15, "HISS": -0.12, "HSE06, relaxed": 0.09}}, "the correlation energy U, which is the second electron's level less the first's, in eV": {"sites": 6, "mean": {"r²SCAN": 0.17, "HSE06": 0.21, "DD-PBE0": 0.22, "HISS": 0.31, "HSE06, relaxed": 0.21}, "standard_deviation": {"r²SCAN": 0.58, "HSE06": 0.59, "DD-PBE0": 0.59, "HISS": 0.64, "HSE06, relaxed": 0.56}, "least": {"r²SCAN": -0.53, "HSE06": -0.53, "DD-PBE0": -0.51, "HISS": -0.67, "HSE06, relaxed": -0.5}, "most": {"r²SCAN": 1.06, "HSE06": 0.92, "DD-PBE0": 0.93, "HISS": 0.84, "HSE06, relaxed": 0.9}}, "the formation energy at charge 0, in eV": {"sites": 7, "mean": {"r²SCAN": 0.8, "HSE06": 1.22, "DD-PBE0": 1.21, "HISS": 1.09, "HSE06, relaxed": 1.2}, "standard_deviation": {"r²SCAN": 0.24, "HSE06": 0.21, "DD-PBE0": 0.21, "HISS": 0.24, "HSE06, relaxed": 0.21}, "least": {"r²SCAN": 0.42, "HSE06": 0.89, "DD-PBE0": 0.88, "HISS": 0.84, "HSE06, relaxed": 0.87}, "most": {"r²SCAN": 1.16, "HSE06": 1.43, "DD-PBE0": 1.42, "HISS": 1.39, "HSE06, relaxed": 1.39}}, "the formation energy at charge −1, in eV": {"sites": 7, "mean": {"r²SCAN": 0.58, "HSE06": 0.86, "DD-PBE0": 0.57, "HISS": 0.23, "HSE06, relaxed": 0.81}, "standard_deviation": {"r²SCAN": 0.36, "HSE06": 0.43, "DD-PBE0": 0.43, "HISS": 0.52, "HSE06, relaxed": 0.42}, "least": {"r²SCAN": 0.12, "HSE06": 0.26, "DD-PBE0": -0.02, "HISS": -0.56, "HSE06, relaxed": 0.21}, "most": {"r²SCAN": 1.12, "HSE06": 1.41, "DD-PBE0": 1.12, "HISS": 0.94, "HSE06, relaxed": 1.35}}, "the formation energy at charge −2, in eV": {"sites": 6, "mean": {"r²SCAN": 0.56, "HSE06": 0.76, "DD-PBE0": 0.2, "HISS": -0.29, "HSE06, relaxed": 0.67}, "standard_deviation": {"r²SCAN": 0.38, "HSE06": 0.46, "DD-PBE0": 0.45, "HISS": 0.62, "HSE06, relaxed": 0.45}, "least": {"r²SCAN": 0.13, "HSE06": 0.12, "DD-PBE0": -0.44, "HISS": -1.18, "HSE06, relaxed": 0.03}, "most": {"r²SCAN": 1.11, "HSE06": 1.34, "DD-PBE0": 0.77, "HISS": 0.35, "HSE06, relaxed": 1.25}}}